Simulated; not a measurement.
{"formula": "Rb2AuVS4", "space_group": "Fddd", "property": "Bader charges", "method": {"name": "r²SCAN+rVV10, with Bader's analysis of the density", "program": "our DFT code", "known_error": "In our tests on over 100 crystals, our DFT code's and VASP's mean charges of an element differed by 0.01 e in the median, and by about 0.3 e at most, in perchlorates, where our DFT code's match a calculation with all the electrons."}, "notes": ["A Bader charge is not an oxidation state: in a salt it's usually smaller, and in an alloy it also counts how the atoms share the space.", "Our own script averages the atoms' charges, and gives any maximum of the density on a bond between two like atoms of a non-metal or metalloid to those atoms.", "The values leave out spin–orbit coupling."], "caution": "The crystal's structure or ground state is in some doubt; see the notes after the results.", "structure": {"origin_choice": 2, "cell": {"a": 5.641, "b": 13.249, "c": 23.095}, "sites": [["Rb", "16g", 0.125, 0.125, 0.3023], ["Au", "8a", 0.125, 0.125, 0.125], ["V", "8b", 0.125, 0.125, 0.625], ["S", "32h", 0.085, 0.2764, 0.8193]], "relaxed_in": "r²SCAN+rVV10", "starting_structure": "a calculated one from the Alexandria database"}, "values": {"mean_charges_e": {"Rb": 0.84, "Au": 0.04, "V": 1.57, "S": -0.82}, "mean_basin_volumes_Å3": {"Rb": 28.6, "Au": 24.4, "V": 9.5, "S": 31.2}}, "ground_state": {"method": "r²SCAN+rVV10", "program": "our DFT code", "energy_above_hull_meV_per_atom": 35, "magnetic_order": "none"}, "notes_on_the_results": {"notes": ["The remaining notes are on the crystal's structure and ground state.", "At its size, the gap in r²SCAN+rVV10 is typically 20 to 40% too narrow, by our tests, and can be under half the real one."]}, "run_times": {"this_property": ["Our DFT code, r²SCAN+rVV10 single point with Bader charges (16 atoms, 120 k-points): 9 s on 16 vCPUs (AMD EPYC)."]}}